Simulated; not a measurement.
{"formula": "Ca2ZrTiSi2O10", "space_group": "P-1", "property": "elastic stiffness", "method": {"name": "r²SCAN, from the stresses under strains of about 1% with the atoms relaxed, at 0 K", "program": "dft", "known_error": "In our tests of r²SCAN on semiconductors and insulators without moments, the bulk modulus was typically 6% from the measured one (167 crystals), and the shear modulus 4%, mostly too high (57)."}, "notes": ["The constants are the independent ones, in Voigt's notation, with x along a and y in the plane of a and b.", "The first three moduli are a polycrystal's, as Hill's means of Reuss's and Voigt's bounds, and they give the sound speeds and the Debye temperature. The hydrostatic bulk modulus is a single crystal's, in the limit of zero pressure. The minimum conductivity is Cahill's estimate of what vibrations alone would carry in the same solid fully disordered, at high temperature, and isn't the crystal's.", "An elastically stable crystal can still have unstable vibrations.", "The remaining notes are on the crystal's structure and ground state.", "In a wide-gap oxide of Ti, V, Nb, Ta, Mo or W, the gap in r²SCAN is typically 0 to 15% below the measured edge of absorption, by our tests."], "values": {"bulk_modulus_GPa": 126, "shear_modulus_GPa": 71.5, "young_modulus_GPa": 180, "poisson_ratio": 0.26, "elastically_stable": true, "elastic_constants_GPa": {"C11": 229, "C12": 87.3, "C13": 90.7, "C22": 250, "C23": 77.5, "C33": 202, "C44": 79.9, "C55": 81.2, "C66": 82.3, "C14": -6.4, "C15": 35.9, "C16": -44.9, "C24": 24.5, "C25": 14.0, "C26": -25.0, "C34": -11.4, "C35": 2.2, "C36": -5.1, "C45": 13.6, "C46": 11.8, "C56": 9.4}, "density_g_per_cm3": 3.73, "hydrostatic_bulk_modulus_GPa": 119, "bulk_modulus_bounds_GPa": [119, 133], "shear_modulus_bounds_GPa": [65.8, 77.1], "universal_anisotropy_index": 0.97, "bulk_over_shear_modulus": 1.76, "young_moduli_along_x_y_z_GPa": [141, 192, 149], "linear_compressibilities_along_x_y_z_per_TPa": [3.34, 2.47, 2.59], "longitudinal_sound_speed_km_per_s": 7.7, "transverse_sound_speed_km_per_s": 4.38, "mean_sound_speed_km_per_s": 4.87, "debye_temperature_K": 631, "minimum_lattice_thermal_conductivity_W_per_m_K": 1.7}, "structure": {"cell": {"a": 5.415, "b": 5.583, "c": 7.252, "alpha": 104.26, "beta": 102.65, "gamma": 106.41}, "sites": [["Ca", "2i", 0.3373, 0.6684, 0.7041], ["Zr", "1a", 0, 0, 0], ["Ti", "1b", 0, 0, 0.5], ["Si", "2i", 0.323, 0.6858, 0.2556], ["O", "2i", 0.0876, 0.9294, 0.7379], ["O", "2i", 0.0943, 0.6815, 0.3733], ["O", "2i", 0.2724, 0.3915, 0.1113], ["O", "2i", 0.323, 0.8888, 0.1289], ["O", "2i", 0.3894, 0.2396, 0.5691]], "relaxed_in": "r²SCAN", "starting_structure": "a calculated one from the Materials Project"}, "ground_state": {"method": "r²SCAN", "program": "dft", "energy_above_hull_meV_per_atom": 10, "magnetic_order": "none"}, "run_times": {"this_property": ["r²SCAN relaxation in a fixed cell for the elastic constants, 13 runs (16 atoms, 120 k-points): from 10 s (1 step) to 23 s (5 steps) on 16 vCPUs (AMD EPYC), summing to 4.2 min."]}}